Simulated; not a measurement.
{"series": "A vacancy of O (3-fold in the interior), in a stack of monoclinic ZrO₂(010) between TiN(001) electrodes with 5.5 more O per nm², by its depth", "what_changes": "its depth", "about": "These values are gathered from the members' own records, and the series may have further members that aren't given here. A pair of members is compared in the methods that have both. The methods disagree on it if two put it in opposite orders, each by more than any stated margin, and it's otherwise too close to tell if one is within that margin. Signs are counted likewise. A percentage is null where the mean size is within the margin. Agreement between methods doesn't show that they're right.", "quantities": [{"quantity": "the formation energy at the electrode's Fermi level, with atoms from their elements, in eV", "methods_and_checks": ["Plane-wave PAW DFT, with waves that fade out about a cutoff of 510 eV and end at 561, a shifted 2×2×1 k-mesh and 0.2 eV of Gaussian smearing, extrapolated to none. The meta-GGA r²SCAN relaxed all the atoms, and so did the screened hybrid HSE06 for a defect that was put over 3.5 Å into the oxide. The other values, with the meta-GGA LAK's and the GGA PBEsol's, are single points on r²SCAN's structures. Each functional's last run had a search for lower electronic states, and a free spin unless a note says otherwise. A hybrid gives the oxide the widest gap of these, and is the least suited to the metal. Against 10 measured barriers for electrons, in stacks with stoichiometric interfaces, HSE06 was 1.34 eV off on average (42% of their size), mostly too low. That failed our check, as it did no better between like cases than predicting no change. Against 8 measured barriers for electrons, in stacks with oxidised interfaces, HSE06 was 0.80 eV off on average (25% of their size), mostly too low. That failed our check, as it did no better between like cases than predicting no change. A defect's shift of the barrier had the measured sign in 9 of 9 cases in HSE06, as a median over sites, though 7 of those medians were under 0.1 eV. No formation energy or size of a shift was checked. The cell is neutral, so any charge on the defect comes from the electrodes, whose Fermi level sets it. Every value is for this cell's 9.2 × 10¹³ defects per cm², with no correction to a lone defect. Inside the oxide that density favours smaller charges, lowers a positive defect's levels and raises a negative one's. No value has vibrations or temperature."], "members": [{"member": "2.0 Å from the electrode's outer plane at interface 1, where O124 had two Zr and one Ti", "note": "In every relaxation with r²SCAN the vacancy hopped or its surroundings rebonded, so those values are of what it became. The place, bonds and peaks given are the first site's, and it may now lie several Å from there. In r²SCAN O294 has left its site, 1.6 Å from the electrode's outer plane at interface 1, for a place 1.7 Å away and 2.0 Å from the electrode's outer plane at interface 1. So the values are of the defect together with that rearrangement.", "HSE06": 1.23, "LAK": 1.72, "r²SCAN": 1.66, "PBEsol": 1.34}, {"member": "4.6 Å from the electrode's outer plane at interface 1, in the monoclinic ZrO₂, where O150 had three Zr", "note": "Its charge state is +2 in HSE06, LAK and r²SCAN. ", "HSE06": 4.3, "LAK": 4.96, "r²SCAN": 4.67}, {"member": "6.7 Å from the electrode's outer plane at interface 1, in the monoclinic ZrO₂, where O162 had three Zr", "note": "Its charge state is +2 in HSE06, LAK and r²SCAN. By a continuum model that is good to about a factor of two, with a charge of +2 its periodic copies raise the formation energy by roughly 0.2 eV, against a lone defect's between the same electrodes. In HSE06 the spins of far atoms differ from the clean stack's, which adds noise to that energy.", "HSE06": 5.47, "LAK": 5.7, "r²SCAN": 5.64}, {"member": "9.3 Å from the electrode's outer plane at interface 1, in the monoclinic ZrO₂, where O185 had three Zr", "note": "Its charge state is +1 in HSE06 and LAK and +2 in r²SCAN. In HSE06 charge +2 is as low, within 0.01 eV, and may well be the lower for a lone defect. In LAK charge +2 is only 0.10 eV higher, and may well be the lower for a lone defect. In r²SCAN charge +1 is only 0.01 eV higher. By a continuum model that is good to about a factor of two, with a charge of +2 its periodic copies raise the formation energy by roughly 0.3 eV, against a lone defect's between the same electrodes.", "HSE06": 5.92, "LAK": 5.97, "r²SCAN": 6.01}, {"member": "9.4 Å from the electrode's outer plane at interface 2, in the monoclinic ZrO₂, where O224 had three Zr", "note": "Its charge state is +2 in HSE06 and r²SCAN and +1 in LAK. In HSE06 charge +1 is only 0.04 eV higher. In LAK charge +2 is only 0.03 eV higher, and may well be the lower for a lone defect. In r²SCAN charge +1 is only 0.07 eV higher. By a continuum model that is good to about a factor of two, with a charge of +2 its periodic copies raise the formation energy by roughly 0.3 eV, against a lone defect's between the same electrodes.", "HSE06": 5.85, "LAK": 5.95, "r²SCAN": 5.93}, {"member": "6.7 Å from the electrode's outer plane at interface 2, in the monoclinic ZrO₂, where O247 had three Zr", "note": "Its charge state is +2 in HSE06, LAK and r²SCAN. By a continuum model that is good to about a factor of two, with a charge of +2 its periodic copies raise the formation energy by roughly 0.2 eV, against a lone defect's between the same electrodes.", "HSE06": 5.62, "LAK": 5.7, "r²SCAN": 5.68}, {"member": "4.2 Å from the electrode's outer plane at interface 2, in the monoclinic ZrO₂, where O269 had three Zr", "HSE06": 4.32, "LAK": 4.68, "r²SCAN": 4.57}, {"member": "2.0 Å from the electrode's outer plane at interface 2, where O288 had two Zr and one Ti", "note": "In every relaxation with r²SCAN the vacancy hopped or its surroundings rebonded, so those values are of what it became. The place, bonds and peaks given are the first site's, and it may now lie several Å from there. In r²SCAN the bonding also changed over 5 Å from the defect (7 bonds), which is particular to this model, and the bands' shifts include that dipole. Atoms there moved by up to 1.5 Å, so in another cell the energy could differ by half an eV or more.", "HSE06": 2.65, "LAK": 2.74, "r²SCAN": 2.78, "PBEsol": 2.46}], "agreement": {"margin": 0.05, "all methods": {"on_each_member's_sign": {"agree": 8, "disagree": 0}, "on_each_pair's_order": {"agree": 25, "disagree": 0, "too_close_to_tell": 3}}, "LAK against HSE06": {"on_each_member's_sign": {"agree": 8, "disagree": 0}, "on_each_pair's_order": {"agree": 25, "disagree": 0, "too_close_to_tell": 3}, "mean_difference": 0.258, "mean_absolute_difference_as_percent_of_the_mean_size": 5.8, "mean_absolute_difference_in_changes_between_members_as_percent_of_their_mean_size": 13.5}, "r²SCAN against HSE06": {"on_each_member's_sign": {"agree": 8, "disagree": 0}, "on_each_pair's_order": {"agree": 26, "disagree": 0, "too_close_to_tell": 2}, "mean_difference": 0.197, "mean_absolute_difference_as_percent_of_the_mean_size": 4.5, "mean_absolute_difference_in_changes_between_members_as_percent_of_their_mean_size": 8.5}, "PBEsol against HSE06": {"on_each_member's_sign": {"agree": 2, "disagree": 0}, "on_each_pair's_order": {"agree": 1, "disagree": 0}, "mean_difference": -0.04, "mean_absolute_difference_as_percent_of_the_mean_size": 7.7, "mean_absolute_difference_in_changes_between_members_as_percent_of_their_mean_size": 21.1}}}]}